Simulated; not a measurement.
{"formula": "TeO2", "space_group": "P4_12_12", "property": "a dopant's or impurity's charge states, levels and formation energy", "of": {"defect": "Sn on Te's site"}, "series": ["Guests on Te's site in TeO2 (P4_12_12)", "Sn on Te's site in different crystals"], "results": {"r²SCAN": {"method": {"name": "r²SCAN supercell at one k-point, searched from several starting structures in PBEsol, corrected for its size, and set against HSE06's band edges, with the energies of the states that are stable or nearly so from a larger supercell of 96 atoms", "program": "VASP 6.6.1 for the supercells and the alignment of the band edges, and our DFT code for the host's permittivities, gap in HSE06 and competing phases, with our own scripts for the search, the relaxations and the size correction", "known_error": "As it's run here, against 16 measured levels of s and p elements on a site (12 in Si or Ge), this method was 0.09 eV off on average, or 7% of the gap (34% at worst), where guessing mid-gap is 31% off. That passed our mark. It gave no value for 2 more. The tests of the method as it's run here weren't blind: the calculation, and our rules for which values count, were refined after results on those cases had been seen, though nothing was fitted to them. Formation energies were checked only for 8 interstitial 3d metals in Si, and were 0.43 eV (16%) from measured ones on average, and mostly too low.", "formation_energies": "They are VASP's, all lowered by 0.14 eV, which is our DFT code's difference from it on single points at a charge of 0, each with its own elements. That is because VASP's PAW files here are lighter."}, "values": {"host_band_gap_in_HSE06_eV": 4.17, "stable_charges": [0, -1, -2], "further_charges_may_be_stable": true, "transition_levels": [{"charges": "0/-1", "above_valence_band_eV": 2.36, "below_conduction_band_eV": 1.8}, {"charges": "-1/-2", "above_valence_band_eV": 2.4, "below_conduction_band_eV": 1.76}], "formation_energy_with_fermi_level_at_valence_band_top_eV": {"0": 2.09, "-1": 4.45, "-2": 6.85}, "formation_energy_with_fermi_level_in_mid_gap_eV": 2.09, "growth_for_these_energies": {"favours_the_defect": "most", "chemical_potentials_from_elements_at_0_K_eV": {"Sn": -2.64, "Te": 0.0}, "in_equilibrium_with": ["solid SnTe₃O₈ from the Materials Project"]}, "unpaired_electrons": {"0": 0, "-1": 1, "-2": 0}, "capture_of_a_carrier": {"charge_before": -1, "captures": "hole", "zero_phonon_line_eV": 2.36, "relaxation_energy_eV": 1.09, "mean_phonon_energy_meV": 46, "huang_rhys_factor": null, "classical_barrier_to_nonradiative_capture_eV": 0.37, "emission_peak_if_radiative_eV": 1.27, "emission_width_at_300_K_eV": 0.63}}, "bader_charges": {"method": "Bader's partition of r²SCAN's density in our DFT code, on VASP's structures and spins, in units of e. They are usually much smaller than formal charges.", "by_the_cell's_charge": {"0": {"guest": 2.53, "atom_that_it_replaces": 2.48, "nearest_neighbours": [{"element": "O", "count": 5, "mean_charge": -1.25, "in_the_perfect_crystal": -1.24}]}, "−1": {"guest": 2.0, "atom_that_it_replaces": 2.48, "nearest_neighbours": [{"element": "O", "count": 4, "mean_charge": -1.26, "in_the_perfect_crystal": -1.24}]}, "−2": {"guest": 1.5, "atom_that_it_replaces": 2.48, "nearest_neighbours": [{"element": "O", "count": 4, "mean_charge": -1.27, "in_the_perfect_crystal": -1.24}]}}}, "second_code": {"method": "Our DFT code repeated the stable states in r²SCAN as single points on VASP's structures and spins, with its own PAW files and its own energies of the elements. It then searched each for a lower electronic state, with the spin free and the atoms held. The structures, the band edges, any change in a larger supercell and any hydrogen-like estimate are taken from the first calculation, so those aren't checked.", "levels_above_valence_band": {"(0/−1)": {"VASP_eV": 2.36, "dft_eV": 2.43, "difference_as_percent_of_the_gap": 1.6}, "(−1/−2)": {"VASP_eV": 2.4, "dft_eV": 2.43, "difference_as_percent_of_the_gap": 0.7}}, "formation_energy_from_the_elements_in_mid_gap": {"dft_eV": -0.56, "difference_as_percent": -35.1}, "search_by_charge": {"0": "It found no state more than 0.05 eV lower.", "−1": "It found no state more than 0.05 eV lower.", "−2": "It found no state more than 0.05 eV lower."}}, "g0w0": {"method": "Our DFT code ran G₀W₀ from r²SCAN, without spin–orbit coupling, on the host's own cell, with a k-mesh of 3×3×2, and on the defect's closed shells, with the supercell's 48 sites and one k-point. A closed shell's quasiparticle gives the level with the atoms held, and our own code corrects that for the cell's size, taking its charge as a point. VASP's energy of the relaxation that follows is added where an electron leaves, and subtracted where one arrives. A level that takes several electrons at once is the mean of its steps. These levels weren't converged in the cell's size or checked against measurements, and a d or f level can depend strongly on the functional from which G₀W₀ starts.", "host's_gap_eV": 4.62, "levels": {"(0/−1)": {"r²SCAN's_level_as_percent_of_HSE06's_gap": 57, "G₀W₀'s_level_above_its_valence_band_eV": 2.56, "as_percent_of_its_gap": 55, "steps": [{"from_charge": 0, "to_charge": -1, "G₀W₀'s_level_with_the_atoms_held_eV": 3.72, "r²SCAN's_relaxation_energy_eV": 1.26, "change_in_a_larger_supercell_eV": 0.1}]}, "(−1/−2)": {"r²SCAN's_level_as_percent_of_HSE06's_gap": 58, "G₀W₀'s_level_above_its_valence_band_eV": 2.41, "as_percent_of_its_gap": 52, "steps": [{"from_charge": -2, "to_charge": -1, "G₀W₀'s_level_with_the_atoms_held_eV": 1.44, "r²SCAN's_relaxation_energy_eV": 0.97}]}}}}, "HSE06": {"method": {"name": "HSE06 supercell at one k-point, with the atoms relaxed from where r²SCAN left them after a search in PBEsol, and corrected for its size, with r²SCAN's changes of energy in a larger supercell of 96 atoms", "program": "Our DFT code, after the semilocal runs in VASP 6.6.1, with our own scripts for the search, the relaxations and the size correction", "known_error": "As it's run here, against 18 measured levels of s and p elements on a site (13 in Si or Ge), this method was 0.08 eV off on average, or 9% of the gap (36% at worst), and mostly too high, where guessing mid-gap is 32% off. That passed our mark. The tests of the method as it's run here weren't blind: the calculation, and our rules for which values count, were refined after results on those cases had been seen, though nothing was fitted to them."}, "values": {"host_band_gap_eV": 4.2, "stable_charges": [0, -2], "further_charges_may_be_stable": true, "transition_levels": [{"charges": "0/-2", "above_valence_band_eV": 2.34, "below_conduction_band_eV": 1.86}]}}, "DD-RSH-CAM": {"method": {"name": "DD-RSH-CAM supercell at one k-point, with the atoms relaxed from where r²SCAN left them after a search in PBEsol, and corrected for its size, with r²SCAN's changes of energy in a larger supercell of 96 atoms", "program": "Our DFT code, after the semilocal runs in VASP 6.6.1, with our own scripts for the search, the relaxations and the size correction", "known_error": "As it's run here, against 16 measured levels of s and p elements on a site (13 in Si or Ge), this method was 0.10 eV off on average, or 10% of the gap (42% at worst), and mostly too high, where guessing mid-gap is 31% off. That passed our mark. It gave no value for 2 more. The tests of the method as it's run here weren't blind: the calculation, and our rules for which values count, were refined after results on those cases had been seen, though nothing was fitted to them."}, "values": {"host_band_gap_eV": 4.97, "stable_charges": [0, -2], "further_charges_may_be_stable": true, "transition_levels": [{"charges": "0/-2", "above_valence_band_eV": 2.74, "below_conduction_band_eV": 2.23}]}}}, "formation_energy_from_the_elements_in_mid_gap": {"about": "The guest comes from its element at 0 K, and any atom that it replaces returns to its own, so no compound limits their chemical potentials. The Fermi level is in the middle of HSE06's gap, and each method has its own lowest charge there. The elements have r²SCAN's structures and magnetic orders in each method, but for weak moments and moves worth under 0.05 eV, and any change that r²SCAN found in a larger supercell is added in each. Unless it's noted otherwise, the r²SCAN and rev-vdW-DF2 values are VASP's, shifted by our DFT code's difference from it on single points in r²SCAN. The HSE06 value comes from the same code and supercells as its levels, with no dispersion forces. The rev-vdW-DF2 value comes from single points in VASP on r²SCAN's structures and spins, at each charge within 0.5 eV of the lowest in r²SCAN. HSE06's and rev-vdW-DF2's formation energies haven't been checked against measurements.", "r²SCAN": {"program": "VASP, shifted towards our DFT code", "charge": 0, "energy_eV": -0.56}, "HSE06": {"program": "our DFT code", "charge": 0, "energy_eV": -0.41, "by_charge_with_fermi_level_at_valence_band_top_eV": {"0": -0.41, "−2": 4.26}}, "rev-vdW-DF2": {"program": "VASP, shifted towards our DFT code", "charge": 0, "energy_eV": -0.5}, "agreement": {"on_the_sign": "they agree", "spread_eV": 0.15, "spread_as_percent_of_the_mean_size": 31}}, "explaining_quantities": {"about": "These are for the first supercell, and the charges that came out stable, except those whose energy is only an estimate. Each functional relaxes from the last one's structure, and stops once it's predicted to gain under 8 meV more (16 in r²SCAN, after its first step), so distances may be a few hundredths of an Å off its own minimum, or still the last one's. One k-point can split bonds that should be equal, by as much as 6% for a soft centre in a narrow gap, and so a splitting of that size doesn't show a real distortion. A guest's move off its site may be false too. Orbitals are Kohn–Sham ones at the supercell's one k-point, which misses the band edges, and count from that functional's own valence-band top with no correction for the cell's charge, so they aren't transition levels. The nearest atoms needn't all be bonded.", "host_band_edges_on_r²SCAN's_structure_with_the_mean_potentials_aligned": {"r²SCAN": {"valence_band_top_eV": 0.0, "conduction_band_bottom_eV": 3.41}, "HSE06": {"valence_band_top_eV": -0.56, "conduction_band_bottom_eV": 3.61}}, "host_static_permittivity_in_r²SCAN_principal_values": [19.5, 19.5, 24.2], "r²SCAN": {"moments_and_shares": "within VASP's atomic spheres", "nearest_atoms_of_the_replaced_atom_Å": {"O": [1.88, 1.88, 2.12, 2.12]}, "by_charge": {"0": {"nearest_atoms_Å": {"O": [1.96, 1.99, 2.04, 2.05, 2.28]}, "guest_off_its_site_Å": 0.33, "largest_move_of_a_host_atom_Å": 0.51, "the_cell's_moment_μB": 0, "highest_filled_orbital": {"eV": -0.02, "percent_on_the_guest": 0}, "lowest_empty_orbital": {"eV": 2.47, "percent_on_the_guest": 40}}, "-1": {"nearest_atoms_Å": {"O": [2.02, 2.02, 2.16, 2.16]}, "guest_off_its_site_Å": 0.01, "largest_move_of_a_host_atom_Å": 0.16, "the_cell's_moment_μB": 1, "moment_on_the_guest_μB": 0.4, "highest_filled_orbital": {"eV": 1.01, "percent_on_the_guest": 43}, "lowest_empty_orbital": {"eV": 2.18, "percent_on_the_guest": 48}}, "-2": {"nearest_atoms_Å": {"O": [2.14, 2.14, 2.32, 2.32]}, "guest_off_its_site_Å": 0.23, "largest_move_of_a_host_atom_Å": 0.21, "the_cell's_moment_μB": 0, "highest_filled_orbital": {"eV": 1.13, "percent_on_the_guest": 45}, "lowest_empty_orbital": {"eV": 3.46, "percent_on_the_guest": 0}}}}, "HSE06": {"moments_and_shares": "Hirshfeld's and Voronoi's, in our DFT code", "nearest_atoms_of_the_replaced_atom_Å": {"O": [1.87, 1.87, 2.11, 2.11]}, "by_charge": {"0": {"nearest_atoms_Å": {"O": [1.94, 1.99, 2.01, 2.02, 2.21]}, "guest_off_its_site_Å": 0.37, "largest_move_of_a_host_atom_Å": 0.55, "the_cell's_moment_μB": 0, "highest_filled_orbital": {"eV": -0.09, "percent_on_the_guest": 0}, "lowest_empty_orbital": {"eV": 3.49, "percent_on_the_guest": 30}}, "-2": {"nearest_atoms_Å": {"O": [2.13, 2.13, 2.31, 2.31]}, "guest_off_its_site_Å": 0.24, "largest_move_of_a_host_atom_Å": 0.21, "the_cell's_moment_μB": 0, "highest_filled_orbital": {"eV": 1.2, "percent_on_the_guest": 44}, "lowest_empty_orbital": {"eV": 4.29, "percent_on_the_guest": 0}}}}, "DD-RSH-CAM": {"moments_and_shares": "Hirshfeld's and Voronoi's, in our DFT code", "nearest_atoms_of_the_replaced_atom_Å": {"O": [1.85, 1.85, 2.09, 2.09]}, "by_charge": {"0": {"nearest_atoms_Å": {"O": [1.92, 1.98, 2.0, 2.0, 2.14]}, "guest_off_its_site_Å": 0.41, "largest_move_of_a_host_atom_Å": 0.63, "the_cell's_moment_μB": 0, "highest_filled_orbital": {"eV": -0.14, "percent_on_the_guest": 0}, "lowest_empty_orbital": {"eV": 4.4, "percent_on_the_guest": 29}}, "-2": {"nearest_atoms_Å": {"O": [2.09, 2.09, 2.31, 2.31]}, "guest_off_its_site_Å": 0.23, "largest_move_of_a_host_atom_Å": 0.22, "the_cell's_moment_μB": 0, "highest_filled_orbital": {"eV": 1.21, "percent_on_the_guest": 48}, "lowest_empty_orbital": {"eV": 5.05, "percent_on_the_guest": 0}}}}}, "structure": {"host": {"relaxed_in": "r²SCAN", "relaxed_by": "our DFT code", "cell": {"a": 4.844, "c": 7.703}, "sites": [["Te", "4a", 0.0299, 0.0299, 0], ["O", "8b", 0.1388, 0.2619, 0.1841]], "starting_structure": "a measured one from the Crystallography Open Database"}, "defect_in_r²SCAN": {"supercell_vectors_Å": [[-9.689, 0.0, 0.0], [0.0, -9.689, 0.0], [-4.844, -4.844, 7.703]], "the_16_nearest_atoms_from_the_guest_by_charge_Å": {"0": [["O", 0.57, 1.18, 1.45], ["O", 0.94, 0.43, -1.7], ["O", 1.38, -1.48, 0.24], ["O", -1.52, 1.21, -0.65], ["O", -1.18, -0.82, 1.77], ["O", -0.88, -1.6, -2.68], ["Te", -0.29, -0.43, 3.5], ["O", -3.3, -1.41, 0.13], ["Te", 2.13, 2.37, 1.71], ["Te", 2.22, 1.87, -2.24], ["Te", 2.04, -2.6, 1.62], ["O", -1.43, -3.4, -0.74], ["O", 3.41, 1.42, -0.83], ["Te", -2.49, 1.9, -2.14], ["O", 1.54, 3.46, 0.26], ["O", 0.98, -2.06, 3.07]], "-1": [["O", 1.14, 0.57, -1.57], ["O", 0.57, 1.13, 1.58], ["O", -1.37, 1.6, -0.47], ["O", 1.59, -1.38, 0.48], ["O", -0.79, -1.42, -2.45], ["O", -1.42, -0.79, 2.45], ["O", -1.27, -3.23, -0.51], ["O", -3.23, -1.28, 0.51], ["Te", 2.06, 2.34, 1.94], ["Te", 2.34, 2.05, -1.94], ["Te", -2.45, 2.13, -1.91], ["Te", 2.14, -2.45, 1.91], ["O", 1.53, 3.49, 0.52], ["O", 3.5, 1.53, -0.52], ["Te", -0.28, -0.26, -3.87], ["Te", -0.26, -0.29, 3.87]], "-2": [["O", 0.71, 1.25, 1.58], ["O", 1.25, 0.71, -1.58], ["O", -1.23, 1.91, -0.45], ["O", 1.91, -1.23, 0.46], ["O", -0.65, -1.38, -2.58], ["O", -1.38, -0.64, 2.58], ["O", -1.14, -3.13, -0.55], ["O", -3.13, -1.13, 0.55], ["Te", 2.43, 2.16, -1.93], ["Te", 2.15, 2.44, 1.93], ["Te", 2.33, -2.3, 1.91], ["Te", -2.3, 2.34, -1.9], ["O", -1.74, 1.14, -3.26], ["O", 1.13, -1.74, 3.26], ["Te", -0.15, -0.11, -3.89], ["Te", -0.12, -0.14, 3.89]]}}}, "notes": {"on all the methods": ["Charges from 0 to −2 were calculated, in a supercell of 48 atoms whose images lie 9.7 Å apart. There, at one mean-value k-point, away from Γ, VASP relaxed 42 defect structures with PBEsol, and then, with r²SCAN, the best at each charge that the defect held. A relaxation stops, often at its first step in the second functional, once it is predicted to gain under 4 meV more in the first or 8 meV in the second (16 after its first step), and that gain is counted. One that runs out of steps may have up to 50 meV left. The size correction (after Kumagai and Oba) uses a static permittivity of 19 to 24 by axis. Of the structures in PBEsol, 28 began from random distortions, at charges of 0, −1 and −2. Where PBEsol left other forms near the best there, the lowest few were relaxed in r²SCAN too. Last, two in PBEsol began from the best structure of a nearby charge. That stage, with its finds carried to nearby charges, lowered the first supercell's own state by 0.10 eV at 0.", "No run was made at a positive charge, since the search stops where PBEsol shows no level of the defect's own for more holes, so such a state isn't ruled out.", "Only the nearest neighbours are listed, so longer bonds may be left out.", "Every value leaves out spin–orbit coupling, which in r²SCAN narrows the host's gap by 0.09 eV (3%).", "The host was relaxed with its symmetry kept. On a coarser k-mesh that both codes took, VASP's gap with the supercell's PAW files differs from our DFT code's in HSE06 by +0.014 eV (+0.3%), and in DD-RSH-CAM by −0.061 eV (−1.2%). The conduction-band bottom is set by our DFT code's gap, so depths below it from VASP's cells would change by as much against VASP's own.", "DD-RSH-CAM's share of exact exchange comes from the electronic permittivity in r²SCAN, and wasn't made self-consistent. Fitted to the screening in the random-phase approximation on r²SCAN's bands, its inverse range is 1.34 Å⁻¹.", "The search can still miss a lower structure. In 91 settled defects of a random sample, twelve further random starting structures at each charge that they held lowered the least energy at some Fermi level by over 0.1 eV in 11, in r²SCAN's first supercell. The median of those falls was 0.4 eV (17% of the gap), and the largest 1.9 eV. Counting unstable charges too, 27 of 424 states fell by over 0.1 eV. This record's values include no such further random structures.", "At a charge of 0, the stage with random starts replaced the search's earlier state, for a gain of under 0.5 eV. That earlier state didn't go on to any larger supercell or hybrid, where it could be the lower. ", "To scale any error here, 0.1 eV is 2.4% of this crystal's gap in HSE06. The tests and other runs of ours that the methods' notes cite mostly used earlier builds of the programs."], "on r²SCAN": ["Aligned by the mean electrostatic potential, HSE06's valence-band top lies 0.56 eV below r²SCAN's, and its conduction-band bottom 0.20 eV above r²SCAN's, whose gap is 3.41 eV with the supercell's settings. Unless it is said below, a deep level stays put while those edges move, so its depth changes by that edge's shift.", "With r²SCAN, VASP also relaxed the states that are stable or nearly so in a larger supercell, of 96 atoms whose images lie 12.4 Å apart, and corrected them likewise. That changed their energies by −0.05 eV at 0, +0.05 eV at −1 and +0.04 eV at −2. The results include those changes, while the structures and the relaxation that follows a capture are the first cell's. Any other charge takes the change of the nearest one that was repeated. Counting from the valence-band top, the first cell alone gave (0/−1) at 2.26 eV; (−1/−2) at 2.41 eV. A still larger cell might move (0/−1) by up to as much again, either way.", "At a charge of −2, it has 4 O at 2.14 to 2.32 Å, where Te had 4 O at 1.88 to 2.13 Å. At a charge of −1, with one unpaired electron and 49% of the atoms' spin on one Sn, it has 4 O at 2.02 to 2.16 Å, where Te had 4 O at 1.88 to 2.13 Å. At a charge of 0, it has 5 O at 1.96 to 2.28 Å, where Te had 4 O at 1.88 to 2.13 Å, and lies 0.3 Å off the site.", "At a charge of −1 the defect can capture a hole from the valence-band top, which frees 2.36 eV. The atoms then move, by 6.5 amu^½ Å in mass-weighted distance, and give 1.09 eV to phonons, so the emission peaks at 1.27 eV. Of that relaxation, 0.31 eV is the correction for the cell's size, mostly for the ions' polarisation beyond it. The motion and its forces are only those within the cell. By the forces that set off that motion, the phonons' mean energy is 46 meV. That makes the band 0.53 eV wide at half its height in the cold, and 0.63 eV at 300 K. The two states' parabolas cross 0.37 eV up, which is the classical barrier to capture without light. Any error in HSE06's gap passes into these energies. Stiff modes rule the phonons' mean energy, and far softer ones the atoms' motion, so that Huang–Rhys factor can't be trusted. The hole is taken from its band's edge, though by this method it first traps itself in this crystal, by 0.35 eV, which would lower the zero-phonon line by as much. In our tests of an earlier version of this method in GaN, emission peaks were 0.15 to 0.9 eV too low, or 4 to 26% of its gap.", "O₂ is taken as no richer than at 1000 K and 1 bar, and all else is at 0 K. With the Fermi level less than 0.74 eV below the conduction-band bottom its energy is below zero, so it would form until it had pushed the Fermi level back.", "The charge −1 is stable by only 0.02 eV, which is within this method's error, so it may not be stable at all. HSE06 often makes so wide a gap too narrow, by a few tenths of an eV or, in the widest, by over 2 eV, so levels may lie further from one edge or both than is given, and one just inside the true gap may be missed. The edges' error also passes into the formation energies of charged states, and of those with a shallow or localised carrier.", "The chemical potentials rest on energies at 0 K in r²SCAN, by our DFT code, of the elements, the host and any competing phases, each relaxed within its symmetry and searched for lower magnetic states in small cells. Those phases were picked from lists of known and predicted crystals by earlier calculations and learned potentials' estimates, so one may have been missed. Unmeasured cells that seem to be only the host with a little of the guest weren't counted.", "The formation energy depends only on the difference between the two chemical potentials, and other pairs may give the same."], "on HSE06": ["Our DFT code then relaxed the perfect cell and three of the defect's structures in HSE06, on the same lattice. The perfect cell's atoms moved by up to 0.02 Å, which gained 0.09 eV, and the defect's structures were given the same moves beforehand. The valence-band top and the gap of 4.20 eV are HSE06's by our DFT code for the crystal's own cell, whose atoms were relaxed likewise, but on a k-mesh and with its symmetry kept. That widened the gap by 0.03 eV.", "At each structure's end our DFT code searched for a lower electronic state, with the net spin free. The atoms were held in that search, so it can miss a state that is lower only once they have moved. For the states that count it found none more than 0.03 eV lower.", "With r²SCAN, VASP also relaxed the states that are stable or nearly so in a larger supercell, of 96 atoms whose images lie 12.4 Å apart, and corrected them likewise. That changed their energies by −0.05 eV at 0, +0.05 eV at −1 and +0.04 eV at −2. HSE06 wasn't run in that cell, and its energies at those charges are given the same changes. A still larger cell might move a level by up to as much again, either way. Any other charge takes the change of the nearest one that was repeated.", "As the Fermi level rises through the gap, the defect's charge goes from 0 to −2. (0/−2) lies 2.34 eV above the valence-band top and 1.86 eV below the conduction-band bottom. It takes more than one electron at once, but there the charge −1 lies 0.05 eV higher, so near that a negative U isn't shown. No positive state was found to be stable in the gap.", "Counting from the valence-band top, the study from r²SCAN's energies, in HSE06's gap of 4.17 eV on r²SCAN's structure, has (0/−1) at 2.36 eV; (−1/−2) at 2.40 eV.", "At a charge of −2, it has 4 O at 2.13 to 2.31 Å, where Te had 4 O at 1.87 to 2.12 Å. At a charge of 0, it has 5 O at 1.94 to 2.21 Å, where Te had 4 O at 1.87 to 2.12 Å, and lies 0.4 Å off the site.", "The defect's own relaxation in HSE06 gained 0.05 eV at 0, 0.01 eV at −1 and 0.01 eV at −2.", "The following capture's numbers are only for information, and aren't settled, since one of its two states isn't counted as stable. At a charge of −2 the defect can capture a hole from the valence-band top, which frees 2.29 eV. The atoms then move, by 3.4 amu^½ Å in mass-weighted distance, and give 1.08 eV to phonons, so the emission peaks at 1.21 eV. Of that relaxation, 0.32 eV is the correction for the cell's size, mostly for the ions' polarisation beyond it. The motion and its forces are only those within the cell. By the forces that set off that motion, the phonons' mean energy is 55 meV, and so the Huang–Rhys factor is 20. That makes the band 0.58 eV wide at half its height in the cold, and 0.65 eV at 300 K. The two states' parabolas cross 0.34 eV up, which is the classical barrier to capture without light. Any error in HSE06's gap passes into these energies. This capture is at the level (−1/−2), 2.29 eV above the valence-band top and 1.91 eV below the conduction-band bottom. That isn't among the levels above, since the state at a charge of −1 misses being stable by 0.05 eV where it comes nearest. In that state, with one unpaired electron and 52% of the atoms' spin on one Sn, it has 4 O at 2.01 to 2.15 Å, where Te had 4 O at 1.87 to 2.12 Å.", "HSE06 often makes so wide a gap too narrow, by a few tenths of an eV or, in the widest, by over 2 eV, so levels may lie further from one edge or both than is given, and one just inside the true gap may be missed."], "on DD-RSH-CAM": ["Our DFT code then relaxed the perfect cell and three of the defect's structures in DD-RSH-CAM, on the same lattice. The perfect cell's atoms moved by up to 0.05 Å, which gained 0.74 eV, and the defect's structures were given the same moves beforehand. The valence-band top and the gap of 4.97 eV are DD-RSH-CAM's by our DFT code for the crystal's own cell, whose atoms were relaxed likewise, but on a k-mesh and with its symmetry kept. That widened the gap by 0.08 eV. DD-RSH-CAM's share of exact exchange falls from 100% at short range to 20% at long range, which is the inverse of the crystal's electronic permittivity, and is half way between at 0.4 Å.", "At each structure's end our DFT code searched for a lower electronic state, with the net spin free. The atoms were held in that search, so it can miss a state that is lower only once they have moved. For the states that count it found none more than 0.03 eV lower.", "With r²SCAN, VASP also relaxed the states that are stable or nearly so in a larger supercell, of 96 atoms whose images lie 12.4 Å apart, and corrected them likewise. That changed their energies by −0.05 eV at 0, +0.05 eV at −1 and +0.04 eV at −2. DD-RSH-CAM wasn't run in that cell, and its energies at those charges are given the same changes. A still larger cell might move a level by up to as much again, either way. Any other charge takes the change of the nearest one that was repeated.", "As the Fermi level rises through the gap, the defect's charge goes from 0 to −2. (0/−2) lies 2.74 eV above the valence-band top and 2.23 eV below the conduction-band bottom. It takes more than one electron at once, but there the charge −1 lies 0.08 eV higher, so near that a negative U isn't shown. No positive state was found to be stable in the gap.", "Counting from the valence-band top, the study from r²SCAN's energies, in HSE06's gap of 4.2 eV, has (0/−1) at 2.36 eV; (−1/−2) at 2.40 eV. That puts (0/−1) 1.80 eV and (−1/−2) 1.76 eV below HSE06's conduction-band bottom.", "At a charge of −2, it has 4 O at 2.09 to 2.31 Å, where Te had 4 O at 1.85 to 2.10 Å. At a charge of 0, it has 5 O at 1.92 to 2.14 Å, where Te had 4 O at 1.85 to 2.10 Å, and lies 0.4 Å off the site.", "The defect's own relaxation in DD-RSH-CAM gained 0.13 eV at 0, 0.01 eV at −1 and 0.03 eV at −2.", "The following capture's numbers are only for information, and aren't settled, since one of its two states isn't counted as stable. At a charge of −2 the defect can capture a hole from the valence-band top, which frees 2.67 eV. The atoms then move, by 3.5 amu^½ Å in mass-weighted distance, and give 1.16 eV to phonons, so the emission peaks at 1.51 eV. Of that relaxation, 0.31 eV is the correction for the cell's size, mostly for the ions' polarisation beyond it. The motion and its forces are only those within the cell. By the forces that set off that motion, the phonons' mean energy is 57 meV, and so the Huang–Rhys factor is 20. That makes the band 0.61 eV wide at half its height in the cold, and 0.68 eV at 300 K. The two states' parabolas cross 0.49 eV up, which is the classical barrier to capture without light. Any error in DD-RSH-CAM's gap passes into these energies. This capture is at the level (−1/−2), 2.67 eV above the valence-band top and 2.30 eV below the conduction-band bottom. That isn't among the levels above, since the state at a charge of −1 misses being stable by 0.08 eV where it comes nearest. In that state, with one unpaired electron and 54% of the atoms' spin on one Sn, it has 4 O at 1.98 to 2.13 Å, where Te had 4 O at 1.85 to 2.10 Å.", "In our tests on oxides of Zn, Cd or main-group metals, DD-RSH-CAM's gap was usually wider than the measured one, in nine of them by 0.7 eV on average. So this gap may be too wide, and levels may lie nearer one edge or both than is given."]}, "run_times": ["HSE06 single point, with a search for lower states, in our DFT code, 2 runs (48 atoms): 151 to 220 s each on 8 vCPUs (AMD EPYC, Intel Xeon).", "HSE06 relaxation, with a search for lower states, in our DFT code, 4 runs (48 atoms): 140 to 292 s each on 8 vCPUs (AMD EPYC).", "HSE06 band edges of the host in our DFT code (12 atoms): 13 s on 16 vCPUs (AMD EPYC).", "HSE06 relaxation of the host's own cell in our DFT code (12 atoms): 64 s on 8 vCPUs (Intel Xeon).", "HSE06 band edges of the host in our DFT code (12 atoms): 73 s on 8 vCPUs (Intel Xeon).", "DD-RSH-CAM single point, with a search for lower states, in our DFT code, 2 runs (48 atoms): 201 to 572 s each on 8 vCPUs (AMD EPYC, Intel Xeon).", "DD-RSH-CAM relaxation, with a search for lower states, in our DFT code, 4 runs (48 atoms): 189 to 791 s each on 8 vCPUs (AMD EPYC, Intel Xeon).", "DD-RSH-CAM band edges of the host in our DFT code (12 atoms): 32 s on 16 vCPUs (AMD EPYC).", "DD-RSH-CAM relaxation of the host's own cell in our DFT code (12 atoms): 380 s on 8 vCPUs (Intel Xeon).", "DD-RSH-CAM band edges of the host in our DFT code (12 atoms): 66 s on 8 vCPUs (AMD EPYC).", "HSE06 single point of a reference in our DFT code, 2 runs (2 to 3 atoms): 22 to 43 s each on 8 vCPUs (AMD EPYC).", "r²SCAN single point, with a search for lower states, in our DFT code, 4 runs (48 atoms): 40 to 257 s each on 8 vCPUs (Intel Xeon).", "r²SCAN single point of a reference in our DFT code, 2 runs (2 to 3 atoms): 3 to 10 s each on 8 vCPUs (AMD EPYC).", "G₀W₀ of the host in our DFT code (12 atoms): 9 s on 16 vCPUs (AMD EPYC).", "G₀W₀ of a doped supercell in our DFT code, 2 runs (48 atoms): 26 to 140 s each on 16 vCPUs (AMD EPYC, Intel Xeon)."]}